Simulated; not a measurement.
{"title": "The residual resistivity of NiSi2 (fluorite) with C on sites of Si, 12.1 for each 100 of all its sites, which is 18% of its Si sites", "composition, at.%": {"Ni": 33.3, "Si": 54.6, "C": 12.1}, "the perfect crystal": "NiSi2 (fluorite), Fm-3m (225)", "series": ["The residual resistivity of NiSi2 (fluorite) with C on sites of Si", "The residual resistivity of NiSi2 (fluorite) with defects, about 12 for each 100 of all the crystal's sites", "The residual resistivity of silicides with C on sites of Si, about 12 for each 100 of all the crystal's sites"], "method": "The Kubo–Greenwood formula, summed by our own script on the levels and velocities of plane-wave PAW DFT in VASP 6.6.1, in r²SCAN, PBEsol and LDA, all on structures that PBEsol relaxed at 520 eV on 2×2×2 k-points. Each method has one self-consistent run on each cell, on 8 other inequivalent k-points, at 400 eV, with a Gaussian smearing of 0.1 eV and the PBE PAW datasets C, Si and Ni. These cells have no spin, since PBEsol, begun with parallel moments, had kept none over 0.15 μB by the end of its relaxation, though its iterations can lose weak ones. A periodic cell conducts perfectly by itself, so each one's conductivity, as a mean over directions, was summed with an added scattering rate η of 0.1 to 0.5 eV (a Lorentzian's half width), and fitted to 1/(ρ + aη) + cη. The result is the cells' mean ρ, and the extrapolation is our own. The atoms are at rest, so it leaves out phonons, as well as grain boundaries, surfaces, spin–orbit coupling and localisation beyond the cell.", "structures found by": "Three supercells of different shapes each had 69 Ni and 138 Si sites. In each, 25 random Si atoms were replaced by C. Each cell was shaken and relaxed on the learned potential PET-MAD, and PBEsol then relaxed its atoms and its cell. The disorder is frozen in, and wasn't annealed. We didn't calculate whether the crystal would hold so much, or would hold it in this form, so a real film may instead have other defects, clusters or a second phase.", "our tests": "We compared about 680 of our results with about 3 defects for each 100 sites, in PBEsol, with the dilute limit by another method and program, which they needn't match exactly. In hosts with ample carriers, about 530 defects with no spin gave a median of 0.99 times that limit, with four fifths between 0.78 and 1.22 times, and all between 0.3 and 2.5. Another 70 weak scatterers, whose limit is under 5 µΩ·cm, gave 0.8 to 2.3 times, and 34 that were run with spin 0.2 to 1.9. In semimetals and other hosts with few carriers, 46 gave 0.1 to 3.3 times. That leaves out the cases that we call unresolved and ten whose guests lay in another place, and no larger amount was compared. The functionals share these errors, so their spread is no bound on them.", "lab check": "This method narrowly passed its lab check on crystals. r²SCAN (or PBEsol, for three with moments) was off by a factor of 1.32 on average, where our limit for passing is 1.35, against the measured residual resistivities of 21 crystals with 2 to 26% of vacancies or solutes. It gave 0.6 to 1.3 times the measured value, but 3.5 times for one nitride whose perfect crystal is unstable. It put in the right order all ten pairs that differ only in amount, and whose measured values differ by over 20%. None had interstitials or exchanged atoms, and none was of NiAl, TiN, Ru, Mo, Rh or Ir.", "doubts": ["Some of these results are doubtful; see the notes after them."], "results": {"r²SCAN": {"the residual resistivity, in µΩ·cm": 202, "the same from each cell alone, µΩ·cm": [209, 209, 189], "the same from η of 0.2 to 0.6 eV, µΩ·cm": 204, "the same for the perfect crystal, which should give zero, µΩ·cm": 1.5, "states at the Fermi level, per eV and atom": 0.26, "the perfect crystal's states there": 0.26}, "PBEsol": {"the residual resistivity, in µΩ·cm": 183, "the same from each cell alone, µΩ·cm": [182, 188, 178], "the same from η of 0.2 to 0.6 eV, µΩ·cm": 185, "the same for the perfect crystal, which should give zero, µΩ·cm": 0.9, "states at the Fermi level, per eV and atom": 0.29, "the perfect crystal's states there": 0.3}, "LDA": {"the residual resistivity, in µΩ·cm": 180, "the same from each cell alone, µΩ·cm": [178, 185, 176], "the same from η of 0.2 to 0.6 eV, µΩ·cm": 182, "the same for the perfect crystal, which should give zero, µΩ·cm": 0.8, "states at the Fermi level, per eV and atom": 0.29, "the perfect crystal's states there": 0.31}}, "the methods' range, as % of their mean": 12, "the resistivity over the number of defects for each 100 of all the sites, µΩ·cm": {"r²SCAN": 17, "PBEsol": 15, "LDA": 15}, "each element's rough share of the states at the Fermi level within the atoms' spheres, in r²SCAN, %": {"Ni": 68, "Si": 24, "C": 8}, "the relaxed cells, in PBEsol": {"density, g/cm³": 4.89, "the perfect crystal's density, g/cm³": 4.87, "swelling over the perfect crystal with as many sites, % by volume (unsure by 0.5 points or more)": -5.5, "the largest principal strain of any cell against the perfect crystal, at equal volumes, % (unsure by up to 2 points)": 5.0, "rms move of the atoms from their sites, Å": 0.67, "shortest and typical distance from an atom of the first element to the nearest of the second, Å": {"C–C": [2.52, 3.01], "C–Ni": [1.83, 1.98], "C–Si": [1.82, 1.9], "Ni–Ni": [2.4, 2.95], "Ni–Si": [2.15, 2.26], "Si–Si": [2.32, 2.52]}}, "the first cell": {"vectors, Å": [[5.298, -8.053, 8.003], [-10.678, -8.101, -2.661], [7.725, -7.836, -10.304]], "atoms, Å": [["C", 3.42, -14.99, -6.63], ["C", -1.46, -16.24, -8.64], ["C", 0.09, -15.13, -4.77], ["C", 3.11, -18.78, -4.58], ["C", -0.86, -11.57, -9.23], ["C", 0.54, -12.84, -2.89], ["C", 3.3, -12.2, -1.74], ["C", 6.11, -8.73, -3.89], ["C", 1.78, -18.05, -0.59], ["C", 6.85, -10.98, -2.03], ["C", -2.16, -16.94, -3.15], ["C", -1.9, -14.05, -0.47], ["C", -4.62, -14.71, -1.58], ["C", 5.64, -10.1, 0.39], ["C", -3.77, -11.65, -1.35], ["C", -6.92, -11.67, -4.61], ["C", -2.62, -12.41, 1.3], ["C", 2.92, -8.35, 4.81], ["C", -3.73, -6.44, -1.64], ["C", -1.66, -3.72, 0.77], ["C", 1.74, -3.43, 0.77], ["C", 8.75, -13.89, -3.07], ["C", 0.32, -19.74, -7.02], ["C", 3.47, -8.99, -9.34], ["C", 11.84, -14.94, -3.26], ["Si", 1.06, -14.67, -8.85], ["Si", 4.02, -11.76, -6.45], ["Si", 4.31, -12.16, -8.97], ["Si", 6.54, -9.47, -6.92], ["Si", 6.56, -9.45, -9.24], ["Si", -1.73, -14.45, -9.02], ["Si", 0.73, -16.68, -5.65], ["Si", 3.27, -15.25, -3.52], ["Si", 6.28, -11.96, -3.5], ["Si", 6.48, -12.19, -6.49], ["Si", -1.3, -16.82, -6.88], ["Si", 6.35, -14.36, -1.06], ["Si", 6.1, -14.51, -3.7], ["Si", 8.43, -11.67, -1.34], ["Si", 9.17, -11.23, -4.48], ["Si", 1.75, -17.69, -3.79], ["Si", 6.87, -17.09, -1.12], ["Si", 3.89, -6.49, -6.51], ["Si", 9.13, -14.23, -1.21], ["Si", -3.89, -12.1, -8.89], ["Si", 0.71, -20.06, -3.56], ["Si", 4.05, -17.62, -0.96], ["Si", 1.47, -9.34, -6.41], ["Si", -1.09, -14.57, -6.14], ["Si", 1.39, -12.14, -6.45], ["Si", 4.18, -9.13, -3.81], ["Si", 3.99, -9.21, -6.48], ["Si", -4.04, -14.73, -6.39], ["Si", 6.27, -6.71, -6.64], ["Si", -1.2, -12.16, -5.96], ["Si", 1.34, -13.95, -4.12], ["Si", 3.8, -11.92, -3.9], ["Si", 6.76, -9.4, -0.99], ["Si", -1.44, -15.25, -3.64], ["Si", 3.91, -14.64, 1.44], ["Si", 3.77, -15.09, -1.1], ["Si", 6.5, -11.59, 1.32], ["Si", -1.52, -17.32, -1.34], ["Si", 1.0, -14.81, -1.18], ["Si", 6.65, -14.6, 1.55], ["Si", -6.76, -11.82, -6.48], ["Si", -1.3, -19.88, -1.19], ["Si", -3.73, -9.65, -6.48], ["Si", -3.83, -12.21, -6.26], ["Si", -1.16, -9.29, -3.8], ["Si", -1.15, -9.43, -6.4], ["Si", 1.29, -6.45, -3.86], ["Si", -1.05, -12.08, -3.57], ["Si", 1.35, -9.21, -1.23], ["Si", 1.42, -9.22, -3.74], ["Si", 3.8, -6.63, -1.27], ["Si", 3.94, -6.48, -3.71], ["Si", -3.99, -12.01, -3.28], ["Si", 1.26, -12.12, 1.28], ["Si", 1.4, -11.99, -1.48], ["Si", 4.36, -9.27, 1.59], ["Si", 4.14, -9.27, -0.98], ["Si", -4.4, -14.43, -3.43], ["Si", -1.96, -12.06, -0.47], ["Si", 1.2, -14.91, 1.31], ["Si", 4.04, -11.73, 4.08], ["Si", 3.93, -12.11, 1.11], ["Si", 6.57, -9.21, 4.07], ["Si", -1.61, -14.04, 1.4], ["Si", 1.26, -3.8, -3.92], ["Si", -6.32, -9.04, -4.08], ["Si", -1.27, -17.2, 1.3], ["Si", -3.85, -6.65, -3.75], ["Si", -3.79, -9.36, -3.78], ["Si", -1.87, -6.74, -1.09], ["Si", -1.29, -6.48, -3.96], ["Si", 1.12, -3.97, -0.91], ["Si", -1.29, -9.7, 1.53], ["Si", -1.26, -9.18, -1.15], ["Si", 1.13, -6.71, 1.47], ["Si", 1.16, -6.49, -1.05], ["Si", -7.24, -12.14, -1.28], ["Si", -4.02, -9.73, -1.05], ["Si", 1.69, -9.47, 3.93], ["Si", 1.35, -9.39, 1.36], ["Si", 4.03, -7.05, 4.04], ["Si", 4.16, -6.39, 1.18], ["Si", -4.46, -12.26, 1.75], ["Si", -1.14, -14.67, 4.23], ["Si", -3.99, -4.0, -1.32], ["Si", 1.44, -11.97, 3.87], ["Si", 3.76, -8.96, 6.43], ["Si", -3.91, -14.83, 4.24], ["Si", -4.19, -14.74, 1.71], ["Si", -1.28, -12.11, 4.02], ["Si", -8.97, -9.31, -4.14], ["Si", -6.62, -6.85, -1.11], ["Si", -6.54, -9.47, -1.3], ["Si", 3.58, -14.91, -8.68], ["Si", -1.38, -3.8, -1.19], ["Si", -9.22, -9.74, -1.37], ["Si", -4.28, -9.68, 1.5], ["Si", 6.59, -14.68, -6.12], ["Si", -1.5, -6.97, 1.59], ["Si", 8.91, -12.14, -6.67], ["Si", 0.84, -17.54, -8.87], ["Si", 3.6, -20.08, -5.98], ["Si", 6.28, -17.03, -3.77], ["Si", -1.57, -9.49, 4.03], ["Si", 1.39, -6.93, 4.15], ["Si", -6.94, -12.4, 1.56], ["Si", 3.56, -17.44, -5.97], ["Si", 6.61, -19.97, -3.66], ["Si", 8.88, -17.05, -3.67], ["Si", 11.6, -14.57, -1.43], ["Si", 3.87, -19.98, -3.16], ["Si", -1.56, -14.7, -11.59], ["Si", 1.33, -11.99, -9.0], ["Ni", -0.28, -16.11, -10.27], ["Ni", 2.7, -13.43, -10.29], ["Ni", 4.77, -10.17, -10.33], ["Ni", -1.81, -17.9, -9.4], ["Ni", 2.16, -16.25, -7.41], ["Ni", 4.84, -13.76, -7.15], ["Ni", 7.6, -11.31, -8.31], ["Ni", 1.44, -19.38, -5.59], ["Ni", 4.75, -15.67, -5.22], ["Ni", 7.87, -13.29, -4.7], ["Ni", 5.6, -18.5, -2.31], ["Ni", 7.75, -15.5, -2.56], ["Ni", 10.06, -12.57, -2.68], ["Ni", -3.14, -13.45, -10.57], ["Ni", -3.37, -16.27, -7.94], ["Ni", -0.36, -13.08, -7.88], ["Ni", 2.79, -10.6, -7.88], ["Ni", 4.87, -8.02, -8.23], ["Ni", -0.68, -18.15, -4.08], ["Ni", 3.03, -13.5, -5.49], ["Ni", 5.49, -10.51, -5.17], ["Ni", 0.45, -18.43, -1.96], ["Ni", 2.25, -16.63, -1.86], ["Ni", 4.64, -13.45, -2.39], ["Ni", 7.54, -9.9, -3.61], ["Ni", 5.39, -16.05, 0.28], ["Ni", 7.88, -13.12, 0.29], ["Ni", -5.44, -13.27, -7.67], ["Ni", -2.21, -11.16, -7.65], ["Ni", -2.68, -13.54, -4.7], ["Ni", 0.21, -10.65, -5.04], ["Ni", 2.72, -7.86, -5.07], ["Ni", -2.77, -15.32, -1.61], ["Ni", -0.86, -13.86, -1.96], ["Ni", 2.89, -10.41, -2.46], ["Ni", 5.45, -7.88, -2.22], ["Ni", 0.43, -16.72, -0.1], ["Ni", 2.53, -13.48, -0.09], ["Ni", 4.87, -11.47, -0.9], ["Ni", 5.28, -13.17, 2.67], ["Ni", 7.95, -10.51, 2.83], ["Ni", -5.14, -10.78, -5.02], ["Ni", -2.58, -8.03, -5.23], ["Ni", -6.17, -12.7, -3.29], ["Ni", -2.32, -10.64, -2.47], ["Ni", -0.06, -7.74, -2.5], ["Ni", 2.51, -5.11, -2.4], ["Ni", -3.92, -13.45, -0.25], ["Ni", 0.05, -10.71, -0.07], ["Ni", 2.69, -7.93, 0.17], ["Ni", -2.47, -15.78, 2.67], ["Ni", 0.16, -13.5, 2.78], ["Ni", 2.81, -10.73, 2.44], ["Ni", 5.7, -7.69, 2.59], ["Ni", 5.36, -10.54, 5.62], ["Ni", -7.47, -10.6, -3.12], ["Ni", -5.04, -8.0, -2.34], ["Ni", -2.55, -5.09, -2.66], ["Ni", -5.6, -11.15, 0.1], ["Ni", -2.76, -8.43, 0.37], ["Ni", -0.49, -5.44, 0.26], ["Ni", -5.67, -13.82, 3.19], ["Ni", -2.85, -10.98, 2.79], ["Ni", 0.03, -8.25, 2.86], ["Ni", 2.7, -5.72, 2.8], ["Ni", -2.57, -13.47, 5.55], ["Ni", 0.09, -10.62, 5.22], ["Ni", 9.86, -14.98, -4.06], ["Ni", -10.42, -8.38, -2.7]]}, "notes_on_the_results": {"doubts": ["In the relaxation up to 33% of a cell's atoms on sites moved by over 0.6 Å, so the lattice has partly rebuilt itself, and the name says only how it began.", "A cell changed its shape by 5%, which a film's surroundings might not allow.", "A relaxation stopped early, with forces of up to 0.10 eV/Å and pressures of up to 0.3 GPa."]}, "run_times": ["relaxations with the learned potential PET-MAD, and not DFT, 4 runs (207 atoms): 50 to 196 s each on 4 vCPUs (AMD EPYC, Intel Xeon).", "PBEsol test for moments, in VASP, 4 runs (207 atoms): 1,670 to 2,425 s each on 32 vCPUs (AMD EPYC, Intel Xeon).", "PBEsol relaxation, in VASP, 10 runs (207 atoms): 617 to 6,924 s each on 32 vCPUs (AMD EPYC, Intel Xeon).", "r²SCAN single point with optical matrix elements, in VASP, 6 runs (207 atoms): 1,464 to 6,717 s each on 32 vCPUs (AMD EPYC, Intel Xeon).", "PBEsol single point with optical matrix elements, in VASP, 6 runs (207 atoms): 966 to 2,395 s each on 32 vCPUs (AMD EPYC, Intel Xeon).", "LDA single point with optical matrix elements, in VASP, 6 runs (207 atoms): 966 to 2,887 s each on 32 vCPUs (AMD EPYC, Intel Xeon)."]}